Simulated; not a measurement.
{"formula": "RhSeBr", "space_group": "P2_1/m", "property": "band gap", "method": {"name": "HSE06, without phonons or spin–orbit coupling, but for the values that name the coupling", "program": "dft", "known_error": "In our tests on 13 compounds of Ru, Rh or Os without moments, to which it gave under 2.3 eV, HSE06's gap was always wider than the measured one, by 0.35 eV on average."}, "notes": ["HSE06's band edges were sought on its k-mesh, at points where the ground state's bands lie at or near their edges, and where its own levels pointed to a narrower gap. So a place that symmetry doesn't fix is usually taken from those bands, and is only rough.", "Coordinates of k are in the reciprocal axes of the conventional cell."], "structure": {"cell": {"a": 5.815, "b": 3.564, "c": 6.522, "beta": 92.58}, "sites": [["Rh", "2e", 0.008, 0.25, 0.2393], ["Se", "2e", 0.7823, 0.25, 0.9191], ["Br", "2e", 0.2505, 0.25, 0.5879]], "relaxed_in": "r²SCAN+rVV10", "starting_structure": "a calculated one from the Alexandria database"}, "values": {"band_gap_eV": 1.73, "gap_type": "indirect", "valence_top_at": "near k = (0.41, 0, 0.34)", "conduction_bottom_at": "near k = (0.3, 0, −0.46)", "least_direct_gap_eV": 1.82, "least_direct_gap_at": "near k = (0.31, 0.01, −0.5)", "band_gap_with_spin_orbit_eV": 1.72}, "ground_state": {"method": "r²SCAN+rVV10", "program": "dft", "energy_above_hull_meV_per_atom": 0, "band_gap_eV": 0.88, "magnetic_order": "none"}, "notes_on_the_results": {"notes": ["At their nearest, the two edges' k-points lie 0.22 Å⁻¹ apart.", "The gap with spin–orbit coupling is HSE06's, less the 0.01 eV that the coupling takes from the gap in r²SCAN on this structure."]}, "run_times": {"this_property": ["HSE06 single point with band energies (6 atoms, 120 k-points, bands at 9 k-points): 21 s on 16 vCPUs (Intel Xeon).", "r²SCAN single point, 2 runs (6 atoms): 9 s (72 k-points) and 18 s (280 k-points) on 4 vCPUs (Intel Xeon).", "r²SCAN single point with band energies, 3 runs (6 atoms, 72 k-points): from 8 s (bands at 25 k-points) to 25 s (bands at 155 k-points) on 4 vCPUs (Intel Xeon), summing to 45 s.", "r²SCAN+SOC single point with band energies (6 atoms, 72 k-points, with a search for the band edges over many further k-points): 11 s on 16 vCPUs (Intel Xeon).", "Together these used 13 vCPU-minutes.", "Of these, the runs added for a study of the band edges with spin–orbit coupling (methods run: r²SCAN, r²SCAN+SOC) used 7.7 vCPU-minutes.", "A calculation may also rest on runs that weren't added for it."]}}